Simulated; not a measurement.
{"formula": "Fe2Pt", "space_group": "Fd-3m", "property": "plasma frequency and Fermi velocity", "method": {"name": "r²SCAN", "program": "The DFT code and BoltzTraP2 26.3.1", "known_error": "In our tests on 28 metals, its plasma frequencies missed the measured ones by 13% in the median and were mostly too high, most of all in the magnets Fe and FeSn, at 1.7 and 2.6 times the measured."}, "notes": ["BoltzTraP2 interpolated the bands from 220 irreducible k-points. The sums over the Fermi surface are at 300 K, without spin–orbit coupling. The plasma frequency is Drude's, unscreened. All electrons are taken to have one mean free path λ, which isn't calculated. Correlations that make electrons heavier are left out.", "These are the figures of the magnetic order that is given, and can change much with that order.", "The remaining notes are on the crystal's structure and ground state.", "r²SCAN puts the magnetic metals Cr, Fe and Co too low in energy beside many of their compounds, so one that has been made can seem unstable, most of all where that element is among its competing phases.", "r²SCAN can give a metal moments that are too large, or that the real one lacks, and can choose the wrong order."], "values": {"plasma_frequency_eV": 5.5, "rms_fermi_velocity_1e5_m_per_s": 5.68, "resistivity_times_mean_free_path_1e-16_ohm_m2": 10.6, "spin_polarisation_of_current_percent": 45}, "structure": {"origin_choice": 2, "cell": {"a": 6.776}, "sites": [["Fe", "16c", 0, 0, 0], ["Pt", "8b", 0.375, 0.375, 0.375]], "relaxed_in": "r²SCAN", "starting_structure": "a calculated one from the Open Quantum Materials Database"}, "ground_state": {"method": "r²SCAN", "program": "dft", "energy_above_hull_meV_per_atom": 90, "magnetic_order": "ferromagnetic"}, "notes_on_the_results": {"notes": ["The mean plasma frequency is 4.69 eV for the majority spin and 2.87 eV for the minority spin, which add in squares. In these sums the two spins have 0.12 and 0.35 states per eV and atom, with root-mean-square velocities of 9.63 and 3.43 × 10⁵ m/s. With one relaxation time, the current's spin polarisation is 45%, in favour of the majority spin.", "The remaining notes are on the crystal's structure and ground state.", "Another structure of this formula, one from Alexandria in space group I4_1/amd, lies 55 meV per atom below the crystal."]}, "run_times": {"this_property": ["r²SCAN single point with band energies, 2 runs (6 atoms, 11×11×11 k-mesh, spin-polarised): 18 s (bands at 45 k-points) and 20 s (bands at 104 k-points) on 4 vCPUs (AMD EPYC).", "r²SCAN single point with band energies, 3 runs (6 atoms, 11×11×11 k-mesh, spin-polarised): from 9 s (bands at 220 k-points) to 14 s (bands at 320 k-points) on 16 vCPUs (AMD EPYC), summing to 36 s.", "BoltzTraP2, band interpolation and Boltzmann transport, 3 runs (6 atoms, 7 bands): from 14 s (45 irreducible k-points) to 20 s (220 irreducible k-points) on 4 vCPUs (AMD EPYC), summing to 53 s.", "Together these used 16 vCPU-minutes."]}}